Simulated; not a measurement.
{"formula": "LaSiBO5", "space_group": "P3_1", "property": "band gap", "method": {"name": "HSE06, without phonons or spin–orbit coupling, but for the values that name the coupling", "program": "dft"}, "values": {"band_gap_eV": 7.18, "gap_type": "direct", "valence_top_at": "Γ", "conduction_bottom_at": "Γ", "least_direct_gap_eV": 7.18, "band_gap_with_spin_orbit_eV": 7.13}, "structure": {"cell": {"a": 6.89, "c": 6.738}, "sites": [["La", "3a", -0.0008, 0.4094, 0], ["Si", "3a", 0.4155, 0.002, 0.1683], ["B", "3a", 0.0122, 0.8989, 0.979], ["O", "3a", 0.0524, 0.0011, 0.7851], ["O", "3a", 0.1348, 0.6068, 0.6611], ["O", "3a", 0.1532, 0.3465, 0.361], ["O", "3a", 0.3324, 0.1414, 0.3136], ["O", "3a", 0.5458, 0.3987, 0.6716]], "relaxed_in": "r²SCAN", "starting_structure": "a calculated one from the Materials Project"}, "ground_state": {"method": "r²SCAN", "program": "dft", "energy_above_hull_meV_per_atom": 0, "band_gap_eV": 5.19, "magnetic_order": "none"}, "notes_on_the_results": {"notes": ["The gap with spin–orbit coupling is HSE06's, less the 0.05 eV that the coupling takes from the gap in r²SCAN on this structure."], "on_the_method": {"known_error": "In our tests on 19 crystals other than halides to which it gave over 6 eV, HSE06 missed the measured gap, mostly an edge of absorption, by 0.65 eV on average, and was usually too narrow."}}, "run_times": {"this_property": ["HSE06 single point with band energies (24 atoms, 18 k-points, bands at 6 k-points): 36 s on 16 vCPUs (AMD EPYC).", "r²SCAN+SOC single point with band energies (24 atoms, 4×4×4 k-mesh, with a search for the band edges over many further k-points): 68 s on 16 vCPUs (AMD EPYC).", "Together these used 28 vCPU-minutes.", "Of these, the runs added for a study of the band edges with spin–orbit coupling (methods run: r²SCAN+SOC) used 18 vCPU-minutes.", "A calculation may also rest on runs that weren't added for it."]}}